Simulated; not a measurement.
{"formula": "BaSrZn2", "space_group": "P4/mmm", "property": "orbital make-up of the electronic states", "method": {"name": "r²SCAN, with Löwdin's projections of the states", "program": "our DFT code", "known_error": "In our tests on 61 crystals, our DFT code and VASP agreed within 0.05 eV on a centre and 1 point on a share nine times in ten, but another choice of orbitals often changes a share by 10 to 60% of itself, and typically moves a centre by 0.1 eV, or by 0.3 for an early metal's d and 0.7 for a metal's p."}, "notes": ["Our DFT code projects the states on free atoms' orbitals, made orthogonal by Löwdin's method, and our own script averages over energy, so counts and shares are approximate.", "A shell's centre is the mean energy of the middle 80% of its filled states, over all its element's atoms, and its marks are the means around their 10% and 90% points. Its count includes its share of the bonds, so a formally empty shell has one too.", "In our tests against measurement (in arXiv:1505.05245 and arXiv:2007.11150), r²SCAN put the d states of Zn and Cd 1.6 to 3.2 eV too high.", "Energies are from the Fermi level, and states are counted down to −17 eV. A shell may have gaps between its marks, so its centre is a mean and needn't be a level. Weight in a distant band can pull a mark far out, and the centre too.", "Densities of states are of both spins, and are converged to about 5%, except beside narrow peaks and in dips. Those at the Fermi level are averaged over about 0.1 eV, so beside a steep edge they take in its tail.", "The rest of the states lies in shells that aren't named, such as most elements' outer s, or in no orbital, as between the atoms. Most metals' empty p shells aren't projected on, so their neighbours' counts and shares take in part of that weight.", "The empty d shells of Ba and Sr are projected on for the shares, and not for the counts.", "The d shells of Ba and Sr are wide enough to take in part of the neighbours' states, so their weight at the Fermi level can be too high.", "These states are calculated without spin–orbit coupling, which would split Ba 5p."], "values": {"filled_shells": {"Ba 5p": {"electrons_per_atom": 6.0, "centre_eV": -13.96, "lower_mark_eV": -14.2, "upper_mark_eV": -13.8}, "Zn 3d": {"electrons_per_atom": 10.0, "centre_eV": -7.2, "lower_mark_eV": -7.2, "upper_mark_eV": -7.1}}, "states_at_the_fermi_level_per_eV_per_atom": 0.67, "mean_states_per_eV_per_atom_in_ranges_from_the_fermi_level": {"−1.5 to 0 eV": 0.63, "−0.3 to 0 eV": 0.82, "0 to 0.3 eV": 0.66, "0 to 1.5 eV": 0.67}, "shares_at_the_fermi_level_percent": {"Ba 5d": 35, "Sr 4d": 27, "the rest": 37}, "states_at_the_fermi_level_per_eV_per_atom_of_its_element": {"Ba 5d": 0.93, "Sr 4d": 0.73, "Zn 3d": 0.005}}, "structure": {"cell": {"a": 5.638, "c": 3.975}, "sites": [["Ba", "1a", 0, 0, 0], ["Sr", "1c", 0.5, 0.5, 0], ["Zn", "2e", 0, 0.5, 0.5]], "relaxed_in": "r²SCAN", "starting_structure": "a calculated one from the Alexandria database"}, "ground_state": {"method": "r²SCAN", "program": "our DFT code", "energy_above_hull_meV_per_atom": 58, "magnetic_order": "none"}, "notes_on_the_results": {"notes": ["Within 1.5 eV of the Fermi level the density of states, per eV and atom and averaged over about 0.1 eV, is highest (1.05) at −0.40 eV. It stays above half of that from −0.93 to +1.43 eV. Within 1.5 eV of the Fermi level it is lowest (0.16) at the lower end of that range.", "The remaining notes are on the crystal's structure and ground state.", "The crystal lies 58 meV per atom above another structure of this formula, one from Alexandria in space group R3m."]}, "run_times": {"this_property": ["Our DFT code, r²SCAN single point with density of states, 2 runs (4 atoms, 441 k-points, 2,448-point k-mesh for the density of states): 47 s each on 4 vCPUs (Intel Xeon).", "Of these, the runs added for the analysis of the shells (methods run: r²SCAN) used 3.1 vCPU-minutes.", "Of these, the runs added for the analysis of the Fermi level (methods run: r²SCAN) used 3.1 vCPU-minutes.", "A calculation may also rest on runs that weren't added for it."]}}